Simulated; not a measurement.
{"formula": "Er2Ru2O7", "space_group": "Fd-3m", "property": "effective masses", "method": {"name": "r²SCAN without spin–orbit coupling or phonons, as the bare bands' conductivity masses, averaged over each edge's carriers at 300 K", "program": "Our DFT code and BoltzTraP2 26.3.1", "known_error": "We have no test on magnets, whose masses depend strongly on the functional."}, "notes": ["The distance to the next band is the least at one k-point, among the states within 0.1 eV of the edge.", "The masses are averaged over magnetic domains.", "Real 4f levels, which are left out, can lie within the gap, and then take the place of a band edge.", "The moments are held in their order, which a real crystal may have lost at 300 K. Another order, even of nearly the same energy, can halve or double a heavy mass.", "The remaining notes are on the crystal's structure and ground state.", "Er is calculated as trivalent, with its 4f electrons held in the core, so their moment and levels are left out. Its PAW file is pslibrary's, regenerated with an added f projector that was set by agreement with VASP.", "r²SCAN can choose the wrong magnetic order, or give one to a crystal that really has none."], "caution": "Some of these results are doubtful; see the notes after them.", "values": {"electron_mass_mₑ": 1.3, "electron_density_of_states_mass_mₑ": 1.2, "effective_density_of_conduction_states_at_300_K_per_cm3": 3.2e+19, "distance_to_the_next_conduction_band_of_its_spin_eV": 0.28, "hole_mass_mₑ": 2.0, "hole_density_of_states_mass_mₑ": 1.9, "effective_density_of_valence_states_at_300_K_per_cm3": 6.5e+19, "distance_to_the_next_valence_band_of_its_spin_eV": 0.02}, "structure": {"origin_choice": 2, "cell": {"a": 10.08}, "sites": [["Er", "16c", 0, 0, 0], ["Ru", "16d", 0.5, 0.5, 0.5], ["O", "8a", 0.125, 0.125, 0.125], ["O", "48f", 0.4118, 0.125, 0.125]], "relaxed_in": "r²SCAN", "starting_structure": "a measured one from the Crystallography Open Database"}, "ground_state": {"method": "r²SCAN", "program": "our DFT code", "energy_above_hull_meV_per_atom": 0, "magnetic_order_without_4f_moments": "antiferromagnetic", "kind_of_order_is_decided_in_this_method": false}, "notes_on_the_results": {"notes": ["The gap of these bands, 0.12 eV, is well under HSE06's, 1.56, but HSE06 can overstate the gaps of such compounds, so either may be the nearer.", "The real crystal may be a metal, without these band edges.", "The magnetic cell is twice as large as the crystal's primitive cell. That folds the bands, so the next band can be the same one, brought from another wavevector.", "The remaining notes are on the crystal's structure and ground state.", "The magnetic order is undecided, since the states that were compared may fill their orbitals differently.", "In its magnetic order, a distortion shifts atoms by up to 0.02 Å, which is averaged out in the structure that is given.", "Without a U, the gap in r²SCAN of a compound with moments on an open d shell can be several times too narrow.", "The ground state leaves out spin–orbit coupling, which is strong on Ru, and can change or remove the moments, and with them the order and any gap."]}, "run_times": {"this_property": ["Our DFT code, r²SCAN single point with band energies, 5 runs (44 atoms, 72 k-points, spin-polarised): from 51 s (bands at 18 k-points) to 7.2 min (bands at 320 k-points) on 16 vCPUs (AMD EPYC), summing to 20 min.", "BoltzTraP2, band interpolation and Boltzmann transport (44 atoms, 12 bands, 168 irreducible k-points): 6 s on 4 vCPUs (AMD EPYC).", "Together these used 5.2 vCPU-hours."]}}